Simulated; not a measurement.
{"formula": "Cu2Se3", "space_group": "Fdd2", "property": "Bader charges", "method": {"name": "r²SCAN, with Bader's analysis of the density", "program": "our DFT code", "known_error": "In our tests on over 100 crystals, our DFT code's and VASP's mean charges of an element differed by 0.01 e in the median, and by about 0.3 e at most, in perchlorates, where our DFT code's match a calculation with all the electrons."}, "notes": ["Sites are numbered by element in the order of the structure's list, and are given only where an element's atoms differ by 0.05 e or more.", "A Bader charge is not an oxidation state: in a salt it's usually smaller, and in an alloy it also counts how the atoms share the space.", "Our own script averages the atoms' charges, and gives any maximum of the density on a bond between two like atoms of a non-metal or metalloid to those atoms.", "Electrons between the atoms, as in an electride, count as an atom's unless the density has a maximum there."], "values": {"mean_charges_e": {"Cu": 0.52, "Se": -0.35}, "charges_of_unlike_sites_e": {"Se1": -0.21, "Se2": -0.42}, "mean_basin_volumes_Å3": {"Cu": 13.9, "Se": 26.0}}, "structure": {"cell": {"a": 11.18, "b": 17.885, "c": 4.232}, "sites": [["Cu", "16b", 0.11, 0.1975, 0], ["Se", "8a", 0, 0, 0.0953], ["Se", "16b", 0.0542, 0.3258, 0.1731]], "relaxed_in": "r²SCAN", "starting_structure": "a calculated one from the Alexandria database"}, "ground_state": {"method": "r²SCAN", "program": "our DFT code", "energy_above_hull_meV_per_atom": 99, "magnetic_order": "none"}, "run_times": {"this_property": ["Our DFT code, r²SCAN single point with Bader charges (10 atoms, 540 k-points): 27 s on 16 vCPUs (AMD EPYC)."]}}